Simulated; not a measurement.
{"formula": "Bi2FeSnO6", "space_group": "P2_1/c", "property": "lattice thermal conductivity", "of": {"temperature_K": 300}, "method": {"name": "the phonons' Boltzmann equation with three-phonon, four-phonon and isotope scattering but none by spins, and wave-like tunnelling between branches, on forces from r²SCAN+U", "program": "The DFT code, phono3py 4.13 and FourPhonon 1.3, with our own scripts for the force constants", "known_error": "In our test of r²SCAN near 300 K on 7 crystals with such strongly damped phonons, it was typically a factor of 1.4 from the measured value, and mostly too low. None of those was a metal or a magnet, or held hydrogen."}, "notes": ["The crystal is taken as perfectly ordered, and any mixing of its elements on one kind of site, as in a solid solution, would usually lower the conductivity, and greatly if their masses differ widely.", "The conductivity is a mean over directions, for the perfect lattice as it is at 0 K, whether or not that survives to this temperature.", "The force constants were fitted to the forces in 70 randomly displaced supercells, with Born charges found by perturbation theory with PBEsol+U, on the crystal as relaxed in that, with a U of 3.5 eV on Fe.", "The forces are those of the antiferromagnetic state that was calculated, at 0 K. Heat that the spins carry is left out, and so is their scattering of phonons. That scattering would lower the lattice's part, above all where the spins are disordered. In our test at 300 K, MnF₂, MnO and MnTe, and NiO and Fe₂O₃ with a U, came out at 0.7 to 1.4 times their measured conductivities, but Cr₂O₃ at 3.4 times.", "The strongest bonds set the cubic forces' share, which says little of a loosely held atom.", "The carriers' medians are weighted by the heat that each mode carries, and that of the free path needn't be the product of the other two. These medians follow whichever modes still carry the heat, so more scattering can raise them.", "Branches are counted from the lowest at each wavevector.", "The phonons' mesh has 315 wavevectors, and a listed mode's share of the heat is that of all its equivalent wavevectors together. The modes nearest Γ also stand for the longer waves that the mesh misses, so their shares, and those of the lowest frequencies, depend on the mesh. The four-phonon rates are sampled at random, so the lifetime and share of a mode that is scattered mostly that way can be far off.", "Tunnelling between branches is in the conductivity, and is left out of the shares of the heat and of the medians.", "An element's sites are numbered in the order in which the structure lists them.", "The heat capacity and the diffusivity too are the vibrations' alone.", "Wavevectors q are in the reciprocal axes of the conventional cell.", "The vibrations are calculated without spin–orbit coupling, which can shift them with such heavy atoms.", "The remaining notes are on the crystal's structure and ground state.", "In our tests on oxides, the gap in r²SCAN with a U missed measured ones by 0.5 eV on average, and was about as often too wide as too narrow.", "With spin–orbit coupling a gap in r²SCAN+U is usually too narrow, so it needn't be nearer the real one than the gap without.", "r²SCAN+U can choose the wrong magnetic order, or give one to a crystal that really has none."], "caution": "Some of these results are doubtful; see the notes after them.", "structure": {"cell": {"a": 5.539, "b": 6.016, "c": 9.507, "beta": 124.6}, "sites": [["Bi", "4e", 0.2384, 0.0469, 0.7502], ["Fe", "2a", 0, 0, 0], ["Sn", "2d", 0.5, 0, 0.5], ["O", "4e", 0.1348, 0.1723, 0.453], ["O", "4e", 0.279, 0.7004, 0.4451], ["O", "4e", 0.3681, 0.0389, 0.2476]], "relaxed_in": "r²SCAN+U (U = 2.5 eV on Fe)", "starting_structure": "a calculated one from the Alexandria database"}, "values": {"conductivity_W_per_m_K": 1.9, "conductivity_by_axis_W_per_m_K": {"a": 1.8, "b": 1.6, "c": 1.9}, "principal_conductivities_W_per_m_K": [1.6, 1.8, 2.2], "isotopically_pure_conductivity_W_per_m_K": 1.9, "conductivity_in_100_nm_grains_W_per_m_K": 1.6, "conductivity_by_axis_within_one_100_nm_grain_W_per_m_K": {"a": 1.6, "b": 1.4, "c": 1.7}, "frequency_below_which_heat_is_carried_in_100_nm_grains_cm-1": {"50%": 67, "90%": 286}, "percent_of_heat_by_the_lowest_three_branches_in_100_nm_grains": 47, "lattice_thermal_diffusivity_mm2_per_s": 0.7, "isochoric_heat_capacity_MJ_per_m3_K": 2.66, "heat_carriers": {"median_free_path_nm": 11, "median_speed_km_per_s": 2.1, "median_lifetime_ps": 4.7, "percent_of_heat_capacity_that_carries_half_the_heat": 0.74}, "frequency_below_which_heat_is_carried_cm-1": {"50%": 46, "90%": 263}, "percent_of_heat_by_frequency_cm-1": {"0 to 50": 53, "50 to 100": 17, "100 to 150": 7, "150 to 200": 8, "200 to 250": 4, "250 to 300": 3, "300 to 350": 1, "350 to 400": 2, "400 to 450": 1, "over 450": 4}, "percent_of_heat_by_branch": {"1": 17, "2": 24, "3": 15, "4": 1, "5": 2, "6": 3, "7 to 60": 38}, "modes_that_carry_the_most_heat": [{"branch": 3, "at": "q = (1/9, 0, −1/5)", "equivalent_wavevectors": 2, "frequency_cm-1": 37, "speed_km_per_s": 4.5, "lifetime_ps": 16, "percent_of_heat": 4.2}, {"branch": 2, "at": "q = (1/9, 1/7, 0)", "equivalent_wavevectors": 4, "frequency_cm-1": 30, "speed_km_per_s": 2.5, "lifetime_ps": 21, "percent_of_heat": 3.2}, {"branch": 3, "at": "q = (0, 0, 1/5)", "equivalent_wavevectors": 2, "frequency_cm-1": 42, "speed_km_per_s": 4.3, "lifetime_ps": 12, "percent_of_heat": 3.2}, {"branch": 2, "at": "q = (0, 0, 1/5)", "equivalent_wavevectors": 2, "frequency_cm-1": 23, "speed_km_per_s": 2.6, "lifetime_ps": 27, "percent_of_heat": 2.7}, {"branch": 2, "at": "q = (1/9, 0, 0)", "equivalent_wavevectors": 2, "frequency_cm-1": 21, "speed_km_per_s": 2.4, "lifetime_ps": 33, "percent_of_heat": 2.6}, {"branch": 2, "at": "q = (1/9, 1/7, −1/5)", "equivalent_wavevectors": 4, "frequency_cm-1": 29, "speed_km_per_s": 2.5, "lifetime_ps": 18, "percent_of_heat": 2.5}, {"branch": 3, "at": "q = (0, 1/7, 0)", "equivalent_wavevectors": 2, "frequency_cm-1": 37, "speed_km_per_s": 4.5, "lifetime_ps": 6.6, "percent_of_heat": 2.0}, {"branch": 2, "at": "q = (0, 1/7, 1/5)", "equivalent_wavevectors": 4, "frequency_cm-1": 28, "speed_km_per_s": 2.3, "lifetime_ps": 16, "percent_of_heat": 2.0}], "heat_capacity_weighted_anharmonic_linewidth_percent_of_frequency": 4.9, "cubic_forces_at_classical_thermal_displacements_percent_of_harmonic": 16, "four_phonon_percent_of_heat_carrying_phonons_scattering": 24, "tunnelling_percent_of_conductivity": 30}, "ground_state": {"method": "r²SCAN+U", "program": "dft", "energy_above_hull_meV_per_atom": 63, "magnetic_order": "antiferromagnetic"}, "notes_on_the_results": {"notes": ["The direction of the lowest principal value lies along b.", "The conductivity would be 32% higher without four-phonon scattering, and unchanged in the relaxation-time approximation.", "Our own correction for the longest sound waves, which phono3py's mesh samples poorly, gives 11% of the conductivity.", "The grains' walls are taken to scatter every phonon. The conductivity in grains includes 0.55 W/(m K) of tunnelling, which was calculated again with the walls' scattering added to the modes' widths. The values by axis within one grain include tunnelling.", "Tunnelling isn't calculated again for the mean values without four-phonon scattering and with one isotope of each element, but is held at 0.55 W/(m K).", "By the fitted force constants, the lowest optical mode at Γ is 55 cm⁻¹, with 51% of its kinetic energy on O (27% on O2 and 20% on O1), 30% on Bi and 16% on Sn; and the lowest mode of the waves that double the cell, at q = (1/2, 0, 0), is 43 cm⁻¹, with 85% of its kinetic energy on Bi and 13% on O (10% on O2). A mode can be low because its atoms are heavy, so these shares needn't show which atom is held most loosely.", "At 300 K its phonons are strongly damped. Heat then also shifts their frequencies, which is left out, and can change the value by a third or more.", "A separate calculation of its harmonic spectrum, by frozen waves, found no imaginary mode at its own wavevectors."]}, "run_times": {"this_property": ["Drawing of randomly displaced supercells: 3 s on 4 vCPUs (AMD EPYC).", "r²SCAN+U single point, 74 runs (spin-polarised): from 23 s (60 atoms, 6 k-points) to 3.6 min (100 atoms, 2×2×2 k-mesh) on 16 vCPUs, summing to 1.8 h.", "PBEsol+U single point, 4 runs (20 atoms, spin-polarised): from 15 s (24 k-points, light settings) to 30 s (36 k-points) on 4 vCPUs (Intel Xeon), summing to 88 s.", "PBEsol+U single point (20 atoms, 160 k-points, spin-polarised): 36 s on 16 vCPUs (Intel Xeon).", "PBEsol+U search for the lowest filling of the orbitals, 2 runs (20 atoms, 12 k-points, spin-polarised, light settings): 21 to 33 s each on 4 vCPUs (Intel Xeon).", "PBEsol+U relaxation (20 atoms, 36 k-points, spin-polarised, 7 steps): 20 s on 16 vCPUs (Intel Xeon).", "PBEsol+U single point with band energies, 4 runs (20 atoms, 160 k-points, spin-polarised): from 27 s (bands at 97 k-points) to 61 s (bands at 90 k-points) on 16 vCPUs, summing to 2.5 min.", "PBEsol+U DFPT permittivity and Born charges with their ground state (20 atoms, 60 k-points, further k-points of its own for the field's response, spin-polarised): 9.5 min on 16 vCPUs (Intel Xeon).", "phono3py and FourPhonon, phonon Boltzmann transport with three-phonon scattering and randomly sampled four-phonon processes, after a fit of force constants to given forces (20 atoms, 315 three-phonon q-points): 5.5 min on 16 vCPUs (AMD EPYC).", "Together these used 33 vCPU-hours."]}}